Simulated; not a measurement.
{"formula": "AgInS2", "space_group": "I-42d", "property": "relaxed structure and ground state", "method": {"name": "vdW-DF-cx", "program": "VASP 6.6.1", "in_general": "The crystal is relaxed with density functional theory in VASP, a plane-wave PAW code, using vdW-DF-cx, a nonlocal van der Waals functional, with spin. DFT starts from a learned potential's guess (PET-MAD or PET-OMat) where that lies near the starting structure, and from the starting structure too where the guess goes far. A few collinear magnetic orders are tried wherever a moment survives, and the relaxation keeps the starting symmetry unless such an order lowers it. All this is at 0 K, for perfectly ordered crystals, without zero-point energy, spin–orbit coupling or a Hubbard U. VASP gives the energies, forces and stresses, and our own optimiser moves the atoms and the cell, with the stress corrected for the finite cutoff."}, "structure": {"cell": {"a": 5.842, "c": 11.329}, "sites": [["Ag", "4a", 0, 0, 0], ["In", "4b", 0, 0, 0.5], ["S", "8d", 0.2561, 0.25, 0.125]], "relaxed_in": "vdW-DF-cx", "starting_structure": "a measured one from the Crystallography Open Database", "before_relaxation": {"space_group": "I-42d", "cell": {"a": 5.876, "c": 11.198}, "sites": [["Ag", "4a", 0, 0, 0], ["In", "4b", 0, 0, 0.5], ["S", "8d", 0.2639, 0.25, 0.125]]}}, "values": {"volume_Å3_per_atom": 24.17, "density_g_per_cm3": 4.93, "formation_energy_eV_per_atom": -0.41, "band_gap_eV": 0.3, "least_direct_gap_eV": 0.3, "magnetic_order": "none"}, "measured": ["Measured at an unlisted temperature: a = 5.876 Å and c = 11.198 Å (Vaipolin et al., Crystal Research and Technology, 1988; COD 1509402). The relaxed volume is the same. In the measured cell, the relaxed fractional coordinates put every atom within 0.05 Å of its measured place."], "notes_on_the_results": {"notes": ["Relaxed AgInS₂: space group I-42d, 8 atoms in the primitive cell, 24.17 Å³ per atom, 4.93 g/cm³", "Neighbours: Ag has 4 S at 2.53 Å [AgS₄ tetrahedron]. In has 4 S at 2.48 Å [InS₄ tetrahedron]. S has 2 In at 2.48 Å and 2 Ag at 2.53 Å.", "Formation energy: −0.410 eV per atom, from fcc Ag (space group Fm-3m), tetragonal In (space group I4/mmm) and orthorhombic S₈ (space group Fddd).", "Magnetism: no moments survive from a start with parallel spins.", "Band gap (vdW-DF-cx): 0.30 eV, direct, at Γ."]}, "run_times": {"this_calculation": ["VASP, vdW-DF-cx single point, 3 runs (8 atoms): from 31 s (3×3×3 k-mesh, spin-polarised, light settings) to 70 s (128 k-points) on 16 vCPUs, summing to 2.7 min.", "The learned potential PET-OMat, finite-difference Hessian to precondition DFT's relaxation (8 atoms): 10 s on 4 vCPUs (AMD EPYC).", "VASP, vdW-DF-cx relaxation (8 atoms, 75 k-points, 4 steps): 1.8 min on 16 vCPUs (AMD EPYC).", "VASP, vdW-DF-cx single point with band energies (8 atoms, 5×5×5 k-mesh, bands at 76 k-points): 2.5 min on 16 vCPUs (AMD EPYC).", "Together these used 1.9 vCPU-hours."]}}